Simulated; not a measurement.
{"formula": "ScCo3Si2", "space_group": "C2/m", "property": "Bader charges", "method": {"name": "r²SCAN, with Bader's analysis of the density", "program": "our DFT code", "known_error": "In our tests on over 100 crystals, our DFT code's and VASP's mean charges of an element differed by 0.01 e in the median, and by about 0.3 e at most, in perchlorates, where our DFT code's match a calculation with all the electrons."}, "notes": ["Sites are numbered by element in the order of the structure's list, and are given only where an element's atoms differ by 0.05 e or more.", "A Bader charge is not an oxidation state: in a salt it's usually smaller, and in an alloy it also counts how the atoms share the space.", "Our own script averages the atoms' charges, and gives any maximum of the density on a bond between two like atoms of a non-metal or metalloid to those atoms.", "Electrons between the atoms, as in an electride, count as an atom's unless the density has a maximum there.", "The remaining notes are on the crystal's structure and ground state.", "r²SCAN puts the magnetic metals Cr, Fe and Co too low in energy beside many of their compounds, so one that has been made can seem unstable, most of all where that element is among its competing phases.", "r²SCAN can give a metal moments that are too large, or that the real one lacks, and can choose the wrong order."], "caution": "The crystal's structure or ground state is in some doubt; see the notes after the results.", "values": {"mean_charges_e": {"Sc": 1.64, "Co": -0.56, "Si": 0.02}, "charges_of_unlike_sites_e": {"Co1": -0.59, "Co2": -0.51, "Co3": -0.63, "Co4": -0.57, "Co5": -0.52, "Si1": -0.04, "Si2": 0.26, "Si3": -0.15}, "mean_basin_volumes_Å3": {"Sc": 10.4, "Co": 13.2, "Si": 13.5}}, "structure": {"cell": {"a": 14.831, "b": 3.697, "c": 8.867, "beta": 108.22}, "sites": [["Sc", "2a", 0, 0, 0], ["Sc", "4i", 0.1578, 0, 0.6983], ["Co", "2d", 0, 0.5, 0.5], ["Co", "4i", 0.0442, 0, 0.3338], ["Co", "4i", 0.2131, 0, 0.395], ["Co", "4i", 0.3201, 0, 0.0255], ["Co", "4i", 0.3786, 0, 0.807], ["Si", "4i", 0.2005, 0, 0.136], ["Si", "4i", 0.3613, 0, 0.5484], ["Si", "4i", 0.4641, 0, 0.2218]], "relaxed_in": "r²SCAN", "starting_structure": "a calculated one from the Alexandria database"}, "ground_state": {"method": "r²SCAN", "program": "our DFT code", "energy_above_hull_meV_per_atom": 52, "magnetic_order": "ferrimagnetic", "kind_of_order_is_decided_in_this_method": false}, "notes_on_the_results": {"notes": ["The remaining notes are on the crystal's structure and ground state.", "Another structure of this formula, one from OQMD in space group P6/mmm, lies 20 meV per atom below the crystal.", "The magnetic order is undecided, since the lowest states are too close to rank with confidence."]}, "run_times": {"this_property": ["Our DFT code, r²SCAN single point with Bader charges (18 atoms, 480 k-points, spin-polarised): 5.4 min on 16 vCPUs (Intel Xeon)."]}}